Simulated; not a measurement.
{"series": "Selective deposition: each precursor, with no inhibitor, on two surfaces. The first is Co(0001), with a full layer of H in fcc hollows, and the second is amorphous SiO₂ with 4.1 OH per nm²", "what_changes": "the precursor", "about": "These values are gathered from the members' own records, and the series may have further members that aren't given here. A pair of members is compared in the methods that have both. The methods disagree on it if two put it in opposite orders, each by more than any stated margin, and it's otherwise too close to tell if one is within that margin. Signs are counted likewise. A percentage is null where the mean size is within the margin. Agreement between methods doesn't show that they're right.", "quantities": [{"quantity": "the precursor's binding energy on the first clean surface less that on the second, in eV, which is negative where the first binds it more strongly", "methods_and_checks": ["Plane-wave PAW DFT, on periodic slabs. Learned potentials quenched any glass and proposed the poses and paths, and r²SCAN+rVV10 refined the lowest, so it gives the structures, bond lengths and charges. The other functionals' energies are single points on those structures, with hybrids only where the slab has a gap. A lower pose or path may exist, and only a few sorts of first reaction were searched. This method's transition states missed our check against measurements: r²SCAN+rVV10 put 18 of 19, mostly of small molecules on silicon and metals, lower against the gas than experiments do, and was off by 0.38 eV on average (76% of their mean size, or 3.7 decades in a rate at 250 °C), and rev-vdW-DF2 by 0.30 eV (59%). A second check judged r²SCAN+rVV10's mean errors by pass marks that we fixed beforehand. Its measurements are mostly of small molecules, and its desorptions mostly of weakly bound ones, near 200 K. The 55 free-energy barriers to desorption from metals were 22% off, mostly too high, which passes, but is no better than guessing one value for all (rev-vdW-DF2 was 30% off, mostly too low, and misses). Without Au and Ag r²SCAN+rVV10's error is 32%, which would miss. The 31 on bare oxides and graphite were 18% off, which passes (rev-vdW-DF2 was 29% off, and misses). The 20 prefactors of desorption were 1.5 decades off, mostly too high, which only just passes, but is no better than guessing one value for all. The 16 free-energy barriers to a first reaction on metals were 26% off, mostly too low, which misses (rev-vdW-DF2 was 26% off, mostly too low, and misses). The 14 free-energy barriers to a layer's decomposition on metals were 51% off, mostly too high, which misses, and is no better than guessing one value for all (rev-vdW-DF2 was 50% off, and misses). The worst was four times too high, in a perfect layer that left its fragments no free site, and 3 more layers gave no value. The 10 chances that a precursor reacts at a collision were 4.2 decades off, too high in 8, which misses, and is no better than guessing one value for all (rev-vdW-DF2 was 4.0 decades off, too high in 8, and misses). About half of those references are our estimates from the dose that saturates a face, whereas the calculation is for its best site. The 12 chances that H₂ or CH₄ reacts at a collision with a metal were 1.6 decades off, too high in 12, which passes (rev-vdW-DF2 was 1.0 decades off, too high in 10, and passes). The 43 full layers' densities were 27% off, which misses. On metals the outcome was right for 42 of 43 molecules that react on heating, and 18 of 27 that leave whole, which misses. Another 5 of its slowest cases hadn't ended. No rate was checked for a precursor of Mo, Ru or Hf, on a native oxide, or for any precursor on a layer. These are calculated steps on ideal slabs, and no forecast of whether or where a film grows, even where the methods agree. A rule that we built on such steps called 22 of 50 published cases of selective deposition rightly (44%), where always saying “no selectivity” gets 25."], "members": [{"member": "HfCl₄ [hafnium tetrachloride]", "note": "Its binding on H-covered Co has these doubts. A ligand's leaving with one of the face's H wasn't among the sorts that were searched, and its top might be lower.", "r²SCAN+rVV10": 0.84, "rev-vdW-DF2": 0.63, "optB88-vdW": 0.72}, {"member": "Mo(CO)₆ [hexacarbonylmolybdenum]", "note": "Its binding on H-covered Co has these doubts. A ligand's leaving with one of the face's H wasn't among the sorts that were searched, and its top might be lower.", "r²SCAN+rVV10": 0.3, "rev-vdW-DF2": 0.28, "optB88-vdW": 0.43}, {"member": "MoCl₅ [molybdenum pentachloride]", "note": "Its binding on H-covered Co has these doubts. The bound molecule has a bond far longer than in the gas (Mo–Cl, by 21%), so it's only loosely called whole. A ligand's leaving with one of the face's H wasn't among the sorts that were searched, and its top might be lower. The single point of the bound molecule has a force of 0.09 eV/Å, where the run that made its structure had 0.01.", "r²SCAN+rVV10": 0.15, "rev-vdW-DF2": 0.54, "optB88-vdW": 0.72}, {"member": "Ru(tmm)(CO)₃ [tricarbonyl(trimethylenemethane)ruthenium]", "note": "Its binding on H-covered Co has these doubts. A ligand's leaving with one of the face's H wasn't among the sorts that were searched, and its top might be lower.", "r²SCAN+rVV10": 0.35, "rev-vdW-DF2": 0.32, "optB88-vdW": 0.48}], "agreement": {"margin": 0.05, "all methods": {"on_each_member's_sign": {"agree": 4, "disagree": 0}, "on_each_pair's_order": {"agree": 2, "disagree": 2, "too_close_to_tell": 2}}, "rev-vdW-DF2 against r²SCAN+rVV10": {"on_each_member's_sign": {"agree": 4, "disagree": 0}, "on_each_pair's_order": {"agree": 3, "disagree": 2, "too_close_to_tell": 1}, "mean_difference": 0.0325, "mean_absolute_difference_as_percent_of_the_mean_size": 39.6, "mean_absolute_difference_in_changes_between_members_as_percent_of_their_mean_size": 85.4}, "optB88-vdW against r²SCAN+rVV10": {"on_each_member's_sign": {"agree": 4, "disagree": 0}, "on_each_pair's_order": {"agree": 2, "disagree": 2, "too_close_to_tell": 2}, "mean_difference": 0.177, "mean_absolute_difference_as_percent_of_the_mean_size": 57.9, "mean_absolute_difference_in_changes_between_members_as_percent_of_their_mean_size": 97.6}}}]}